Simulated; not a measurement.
{"conductor": "WSi2 (C11b)", "boundary": "(114)[1-10] symmetric tilt boundary", "disorientation_deg": 81, "series": ["The resistance of grain boundaries in WSi2 (C11b): symmetric tilt about [1-10]", "The resistance of grain boundaries in WSi2 (C11b): twins by 180° about the boundary's normal", "The resistance of the (114)[1-10] symmetric tilt boundary in C11b conductors"], "method": "Landauer transmission at zero bias between two semi-infinite perfect crystals, from plane-wave PAW DFT in our DFT code, in r²SCAN, PBEsol, LAK (the meta-GGA of Lebeda, Aschebrock and Kümmel) and PBEsol+SOC (with spin–orbit coupling), all on one structure. The junction's potential comes from a slab of 138 atoms, with about 25 Å or more of each crystal, k-points that span 38 Å or more, a Gaussian smearing of 0.1 eV and no search for lower electronic states. In r²SCAN, PBEsol and LAK the program then solved that slab again with Fermi–Dirac occupations at 300 K, on k-points that it chose for an error of 1% in the resistance (800 inequivalent ones in r²SCAN, where the table of runs counts the first run's). Each crystal's potential comes from a bulk run of its own. The plane waves fade out smoothly around 330 eV in r²SCAN, 330 eV in PBEsol, 570 eV in LAK and 330 eV in PBEsol+SOC. The conductance per area, G, is averaged over the electrons' energies at 300 K, with the atoms at rest, and is summed over 1,288 inequivalent k-points in r²SCAN, which the program refined. With G₁ and G₂ the perfect crystals' ballistic conductances, the specific resistance is 1/G − (1/G₁ + 1/G₂)/2, a formula that takes the arriving electrons' directions to be randomised. 1 fΩ m² is 10⁻¹⁵ Ω m². In PBEsol+SOC we left out the program's second self-consistent run, at 300 K and on refined k-points.", "structure_found_by": "The clean boundary is flat, ordered and at 0 K. 1,028 trials on interatomic potentials, ranked by the learned potential PET-MAD, proposed its forms, at the crystal's own composition. r²SCAN relaxed the best in a periodic bicrystal, whose boundaries are about 12 Å apart, and this is the lowest that ended soundly, or the simplest that ties with it. It was then set between two perfect crystals at r²SCAN's lattice, which were held at the offset of that bicrystal's grains, and r²SCAN relaxed the 18 Å between them again, in a slab with about 7 Å or more of each.", "tests": "On 15 ordered grain boundaries in 11 conductors, 25 Å of each crystal in the slab changed the resistance by at most 0.5%. Relaxing a region about 10 Å thicker around each of those boundaries changed its resistance by at most 2%. As a second code, SIESTA with TBtrans repeated 200 of our smaller ordered boundaries in PBEsol, on the same structures and by the same formula. Of those, 95 had a guest, and 183 were drawn at random. It gave no result on 2 more. Our DFT code's whole resistance differed from SIESTA's by a median 1.3%, and by at most 20%.", "lab_check": "We found no usable measurement of the resistance of a boundary or fault in such a compound. On elemental metals' clean boundaries this method missed its lab check, as in earlier studies, since real polycrystals resisted up to several times as much.", "doubts": ["Some of these results are doubtful; see the notes after them."], "results": {"r²SCAN": {"specific_resistance_fOhm_m2": 7.04, "conductance_per_fOhm_m2": 0.07386, "perfect_crystal's_ballistic_conductance_per_fOhm_m2": 0.154, "percent_of_channels_reflected": 52.0, "program's_estimate_of_the_k_sum's_error_in_the_conductance_percent": 0.6}, "PBEsol": {"specific_resistance_fOhm_m2": 6.12, "conductance_per_fOhm_m2": 0.08259, "perfect_crystal's_ballistic_conductance_per_fOhm_m2": 0.167, "percent_of_channels_reflected": 50.6, "program's_estimate_of_the_k_sum's_error_in_the_conductance_percent": 0.7}, "LAK": {"specific_resistance_fOhm_m2": 7.64, "conductance_per_fOhm_m2": 0.0691, "perfect_crystal's_ballistic_conductance_per_fOhm_m2": 0.146, "percent_of_channels_reflected": 52.8, "program's_estimate_of_the_k_sum's_error_in_the_conductance_percent": 0.7}, "PBEsol+SOC": {"specific_resistance_fOhm_m2": 6.21, "conductance_per_fOhm_m2": 0.08091, "perfect_crystal's_ballistic_conductance_per_fOhm_m2": 0.163, "percent_of_channels_reflected": 50.2, "program's_estimate_of_the_k_sum's_error_in_the_conductance_percent": 1.0}}, "range_across_methods_as_percent_of_their_mean": 22.5, "resistivity_that_one_such_boundary_across_a_line_every_10_nm_would_add_uOhm_cm": {"r²SCAN": 70.4, "PBEsol": 61.2, "LAK": 76.4, "PBEsol+SOC": 62.1}, "copper_calculated_likewise": {"boundary": "Σ5 (210)[001] symmetric tilt boundary", "specific_resistance_fOhm_m2": {"r²SCAN": 0.142, "PBEsol": 0.14, "LAK": 0.146}, "this_boundary's_over_that": {"r²SCAN": 50, "PBEsol": 44, "LAK": 52}}, "the_boundary": {"about": "In r²SCAN, for the clean boundary in the periodic bicrystal. A bond joins unlike atoms within 3.27 Å. An atom is disturbed if its neighbours lie, as a root mean square, over a tenth of the shortest bond from their places in either grain.", "lattice_constants_A": [3.212, 3.212, 7.804], "energy_J_m2": 2.038, "excess_volume_A3_per_A2": 0.17, "repeat's_area_A2": 27.2, "the_boundary's_plane_is": "no mirror or glide plane", "disturbed_atoms_per_nm2": 36.8, "net_bonds_missing_per_nm2": 11.0, "shortest_distances_A": {"bicrystal": {"Si–Si": 2.33, "Si–W": 2.45, "W–W": 3.04}, "bulk": {"Si–Si": 2.58, "Si–W": 2.61, "W–W": 3.21}}}, "its_electrons": {"method": "r²SCAN", "percent_reflected_at_0.15_eV_below_the_Fermi_level_at_it_and_0.15_eV_above": [48, 52, 58], "least_and_most_Bader_charge_e": {"between_the_crystals": {"Si": [-0.18, 0.0], "W": [0.08, 0.24]}, "in_the_lower_crystal": {"Si": -0.04, "W": 0.08}}}, "structure": {"repeat_in_the_plane_A": [[4.5419, 0.0, 0.0], [-2.2709, 5.9878, 0.0]], "lower_crystal": {"fills_the_heights_below_A": 2.844, "vectors_A": [[-4.5419, 0.0, 0.0], [-2.2709, -5.9878, 0.0], [2.2709, 1.7226, 1.4798]], "atoms_A": [["W", 2.615, 6.726, 2.104], ["Si", 2.615, 5.024, 4.086], ["Si", 2.615, 3.344, 6.041]]}, "atoms_between_A": [["Si", 0.344, 5.883, 3.082], ["W", 2.616, 2.457, 3.59], ["Si", 2.616, 5.018, 4.085], ["Si", 0.345, 1.614, 4.564], ["W", 0.345, 4.176, 5.069], ["Si", 2.617, 0.747, 5.566], ["Si", 2.616, 3.327, 6.048], ["W", -1.925, 5.897, 6.532], ["Si", 0.347, 2.481, 7.066], ["Si", 0.344, 5.058, 7.542], ["W", 2.62, 1.621, 8.034], ["Si", 2.604, 4.214, 8.52], ["Si", 0.365, 0.757, 8.977], ["W", 0.311, 3.34, 9.503], ["Si", 0.374, 5.865, 10.125], ["Si", 2.6, 2.523, 10.413], ["W", -1.844, 5.084, 10.95], ["Si", -0.002, 1.512, 11.351], ["Si", 1.42, 3.415, 12.213], ["W", 2.134, 0.998, 12.599], ["Si", -0.461, 4.483, 13.09], ["Si", -0.268, 1.769, 13.71], ["W", 1.873, 5.23, 14.12], ["Si", 1.976, 2.674, 14.599], ["Si", 1.919, 0.089, 15.079], ["W", -0.332, 3.516, 15.573], ["Si", -0.347, 0.928, 16.108], ["Si", 1.935, 4.364, 16.552], ["W", 1.923, 1.795, 17.063], ["Si", -0.341, 5.217, 17.57], ["Si", -0.344, 2.64, 18.042], ["W", 4.198, 0.073, 18.548], ["Si", 1.927, 3.497, 19.049], ["Si", 1.927, 0.916, 19.528], ["W", -0.344, 4.34, 20.02], ["Si", -0.344, 1.781, 20.533]], "upper_crystal": {"fills_the_heights_above_A": 20.768, "vectors_A": [[4.5419, 0.0, 0.0], [2.2709, 5.9878, 0.0], [-2.2709, -1.7226, 1.4798]], "atoms_A": [["W", -0.344, -0.739, 14.109], ["Si", -0.344, 0.964, 16.091], ["Si", -0.344, 2.644, 18.046]]}}, "notes_on_the_results": {"doubts": ["In r²SCAN, PBEsol, LAK and PBEsol+SOC: a crystal has few channels. ", "In the transmission's longer slab r²SCAN leaves a force of 0.20 eV/Å on a relaxed atom."]}, "run_times": ["r²SCAN relaxation between two leads, in our DFT code (64 atoms): 13 s on one H200.", "r²SCAN transmission in our DFT code (138 atoms): 492 s on one H200.", "PBEsol transmission in our DFT code (138 atoms): 386 s on one H200.", "LAK transmission in our DFT code (138 atoms): 3,455 s on one H200.", "transmission in our DFT code, with no result as it passed its time limit: 7,204 s on one H200.", "PBEsol+SOC transmission in our DFT code (138 atoms): 7,200 s on 32 vCPUs (AMD EPYC).", "PBEsol+SOC transmission in our DFT code (138 atoms): 526 s on one H100."]}